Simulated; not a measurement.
{"formula": "Ba3Pt4Bi4", "space_group": "P-1", "property": "Bader charges", "method": {"name": "r²SCAN+rVV10, with Bader's analysis of the density", "program": "our DFT code", "known_error": "In our tests on over 100 crystals, our DFT code's and VASP's mean charges of an element differed by 0.01 e in the median, and by about 0.3 e at most, in perchlorates, where our DFT code's match a calculation with all the electrons."}, "notes": ["Sites are numbered by element in the order of the structure's list, and are given only where an element's atoms differ by 0.05 e or more.", "A Bader charge is not an oxidation state: in a salt it's usually smaller, and in an alloy it also counts how the atoms share the space.", "Our own script averages the atoms' charges, and gives any maximum of the density on a bond between two like atoms of a non-metal or metalloid to those atoms.", "Electrons between the atoms, as in an electride, count as an atom's unless the density has a maximum there.", "The values leave out spin–orbit coupling."], "values": {"mean_charges_e": {"Ba": 1.32, "Pt": -0.98, "Bi": -0.02}, "charges_of_unlike_sites_e": {"Pt1": -0.85, "Pt2": -1.1, "Bi1": 0.36, "Bi2": -0.39}, "mean_basin_volumes_Å3": {"Ba": 27.4, "Pt": 28.7, "Bi": 30.1}}, "structure": {"cell": {"a": 4.827, "b": 4.876, "c": 13.803, "alpha": 82.89, "beta": 80.17, "gamma": 89.9}, "sites": [["Ba", "1a", 0, 0, 0], ["Ba", "2i", 0.1552, 0.6525, 0.697], ["Pt", "2i", 0.2437, 0.3248, 0.5068], ["Pt", "2i", 0.405, 0.9301, 0.2016], ["Bi", "2i", 0.2987, 0.8518, 0.4056], ["Bi", "2i", 0.431, 0.4628, 0.1143]], "relaxed_in": "r²SCAN+rVV10", "starting_structure": "a calculated one from the Alexandria database"}, "ground_state": {"method": "r²SCAN+rVV10", "program": "our DFT code", "energy_above_hull_meV_per_atom": 31, "magnetic_order": "none"}, "run_times": {"this_property": ["Our DFT code, r²SCAN+rVV10 single point with Bader charges (11 atoms, 300 k-points): 44 s on 16 vCPUs (Intel Xeon)."]}}